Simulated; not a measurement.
{"formula": "CaLa2Au8", "space_group": "C2/m", "property": "Mössbauer parameters", "of": {"nucleus": "197Au"}, "method": {"name": "r²SCAN", "program": "dft", "known_error": "Those of linear gold(I) were 11 to 38% too small, and those of square-planar gold(III) up to 1.9 mm/s off, most of all where the measured one is near zero."}, "notes": ["Spin–orbit coupling is left out, which can move the gradients at and beside Au. In our tests it moved some heavy elements' by next to nothing, and Bi's in Bi₂Se₃ by over half.", "The line was fitted to shifts from −1.47 to +2.45 mm/s, so one outside that range may be further off."], "structure": {"cell": {"a": 7.948, "b": 15.456, "c": 5.257, "beta": 129.49}, "sites": [["Ca", "2a", 0, 0, 0], ["La", "4h", 0, 0.3156, 0.5], ["Au", "4g", 0, 0.1989, 0], ["Au", "4i", 0.4944, 0, 0.745], ["Au", "8j", 0.225, 0.1292, 0.7392]], "relaxed_in": "r²SCAN", "starting_structure": "a calculated one from the Alexandria database"}, "values": {"sites": {"Au1": {"isomer_shift_mm_per_s": null, "quadrupole_splitting_mm_per_s": 2.28, "Vzz_1e21_V_per_m2": 21.1, "asymmetry": 0.31, "Vzz_axis": "towards a neighbouring La"}, "Au2": {"isomer_shift_mm_per_s": null, "quadrupole_splitting_mm_per_s": -3.35, "Vzz_1e21_V_per_m2": -31.5, "asymmetry": 0.11, "Vzz_axis": "along c (towards a neighbouring Au)"}, "Au3": {"isomer_shift_mm_per_s": null, "quadrupole_splitting_mm_per_s": -1.65, "Vzz_1e21_V_per_m2": -15.4, "asymmetry": 0.24, "Vzz_axis": "at 21° to its shortest bond (to Au)"}}}, "ground_state": {"method": "r²SCAN", "program": "dft", "energy_above_hull_meV_per_atom": 33, "magnetic_order": "none"}, "notes_on_the_results": {"notes": ["The parameters are for atoms at rest. Velocities are for the γ ray of 77.3 keV. The splitting has the sign of eQVzz, for the ground level's tabulated quadrupole moment Q of +547 mb (Stone, IAEA, INDC(NDS)-0833, 2021). A site's number counts its element's sites in the structure's order.", "At Au1 the isomer shift comes out as +6.24 mm/s.", "At Au2 the isomer shift comes out as +3.91 mm/s.", "At Au3 the isomer shift comes out as +3.94 mm/s.", "By Löwdin's projections in the DFT code, Au1's d orbitals hold 9.66 electrons, and dxy + dx²−y² − (dxz + dyz)/2 − dz² is +0.03, with z along the axis of Vzz; Au2's d orbitals hold 9.67 electrons, and dxy + dx²−y² − (dxz + dyz)/2 − dz² is +0.04, with z along the axis of Vzz; Au3's d orbitals hold 9.71 electrons, and dxy + dx²−y² − (dxz + dyz)/2 − dz² is +0.01, with z along the axis of Vzz. These counts move charge from anions to cations, so they compare only between sites with like neighbours, and to about 0.03 electron. A positive imbalance makes Vzz more positive, but uneven p orbitals, which aren't counted, often outweigh it.", "The isomer shift is against a source in Pt, from the density at the nucleus by a straight line that is fitted to the measured shifts of 12 sites. It misses those by nearly a fifth of their range, so the shift isn't given as a value."]}, "run_times": {"this_property": ["r²SCAN single point with electric field gradients (11 atoms, 864 k-points): 78 s on 16 vCPUs (Intel Xeon).", "r²SCAN single point with electric field gradients on a coarser k-mesh as a check (11 atoms, 336 k-points): 54 s on 4 vCPUs (Intel Xeon).", "r²SCAN single point (11 atoms, 336 k-points): 22 s on 16 vCPUs (AMD EPYC).", "Together these used 30 vCPU-minutes."]}}